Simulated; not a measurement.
{"formula": "Ba2YMnS5", "space_group": "Cmc2_1", "property": "altermagnetism and spin splitting", "method": {"name": "r²SCAN+rVV10", "program": "dft", "known_error": "Its classing of a given order agreed with a second analysis for all 137 antiferromagnets in our tests, so it is as sure as the calculated order and structure."}, "notes": ["The remaining notes are on the crystal's structure and ground state.", "r²SCAN+rVV10 can choose the wrong magnetic order, or give one to a crystal that really has none."], "caution": "The crystal's structure or ground state is in some doubt; see the notes after the results.", "structure": {"cell": {"a": 4.165, "b": 17.641, "c": 12.661}, "sites": [["Ba", "4a", 0, 0.1226, 0], ["Ba", "4a", 0, 0.1282, 0.3543], ["Y", "4a", 0, 0.1974, 0.6644], ["Mn", "4a", 0, 0.4459, 0.2566], ["S", "4a", 0, 0.0326, 0.6814], ["S", "4a", 0, 0.3078, 0.0262], ["S", "4a", 0, 0.3172, 0.3136], ["S", "4a", 0, 0.3448, 0.6761], ["S", "4a", 0, 0.5005, 0.4137]], "relaxed_in": "r²SCAN+rVV10", "starting_structure": "a calculated one from the Alexandria database"}, "values": {"is_altermagnet": false, "largest_spin_moment_within_a_sphere_μB": 3.46, "best_other_order_less_best_altermagnet_meV_per_magnetic_atom": -14}, "ground_state": {"method": "r²SCAN+rVV10", "program": "dft", "energy_above_hull_meV_per_atom": 57, "magnetic_order": "antiferromagnetic"}, "notes_on_the_results": {"notes": ["In the calculated order, spins are opposed in all of the Mn–Mn pairs at 4.16 Å. The real crystal's pattern can be another.", "It isn't an altermagnet, since a translation takes one spin's atoms to the other's, which makes the two spins' bands the same at every k-point. Of the orders that were searched, the best altermagnet lies 14 meV per Mn higher. That compares the best order of each sort on the structure and k-points of the search's rougher runs, and so leaves out what each gains by relaxing.", "The remaining notes are on the crystal's structure and ground state.", "Against the structure on which the magnetic orders were first compared, the lowest one's relaxation shifts atoms by up to 0.10 Å.", "Calculated moments can open a gap as narrow as this crystal's in one that is really a metal, as r²SCAN's do in TaSe₂, though a real gap may also be wider."]}}